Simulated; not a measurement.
{"material": "Hf0.5Zr0.5O2, as a (001) film at -2% biaxial strain", "series": ["Hf0.5Zr0.5O2, in a cell of 32 formula units, as a (001) film: the strain changes", "Fluorite oxides, in a cell of 32 formula units, as a (001) film at -2% strain: the host changes", "Hf0.5Zr0.5O2, in a cell of 32 formula units, as a film at -2% strain: the film's plane changes"], "method": "Plane-wave PAW DFT in our DFT code, with static nuclei, in a neutral periodic cell of 32 formula units, Hf16Zr16O64. Structures were searched with the learned potential PET-MAD, which also proposed the steps, and relaxed on r²SCAN+rVV10's forces at the k-point (¼, ¼, ¼). Values in r²SCAN, PBEsol and LDA are each relaxed again in that functional, on its own lattice, and HSE06's are single points on the r²SCAN+rVV10 structures. Energies, gaps and charges are taken on four k-points that include Γ, after a search for lower electronic states, which also tries spin in the main method, and in the others if the gap is narrow. A gap is between the last filled and the first empty level there, a defect's included. The smooth cutoff is centred at 570 eV, or 510 eV in HSE06. The film is a bulk cell with no surfaces, whose plane is held at this strain from the same composition's stress-free polar phase (positive is tensile). It can stretch and shear out of that plane. The polar phase's long axis is a, its polar and spacer layers alternate along b, and its polar axis is c. Space groups are those of the pure oxides. The starting state was tested for a plateau by relaxing its atoms further, towards 0.001 eV/Å, and then its cell if they moved, and any fall of over 0.5 meV per formula unit was kept. The reversed states and any minimum on a route weren't tested so. The cations are in one fixed quasi-random arrangement. Coordinations are Hoppe's effective ones, with their weighted bond lengths. Uniform reversal is a climbing elastic band on which the rows of anions along c are held in step, as is the ions' net shift along a and b. The atoms are otherwise free. A barrier is its top over the starting state. That top wasn't tested for a second unstable direction, so a lower way may lie beside it. The polarisation is half the charge that a reversal moves along c, by Berry phases. Those phases, and the images' and the reversed state's energies, are at (¼, ¼, ¼). The steepest slope is the field along c at which the band's own path would run downhill throughout. Nothing is relaxed in a field, so it only estimates the intrinsic coercive field. Real films switch by nuclei and moving walls, at lower fields. The free path holds no atoms, and its barrier depends on the cell's size. It was searched with PET-MAD, on which its way between the saddles rests. The other methods have only the saddle that is highest in the main one.", "known_errors": ["The checks against measurements give mean differences, for r²SCAN+rVV10 unless another method is named. Our marks were set beforehand. A value's is in brackets, and changes between compositions or stresses have to be within 50% of their size, with 80% going the right way.", "The polarisation by the tetragonal route, against spontaneous ones inferred from Y-doped HfO2 films: 12% off on 3 values (mark 20%). This met our marks.", "That polarisation, against √3 times the remanent one of (111) HfO2 films with Ce, Y or Zr: 2.1 times as large on 5 values (mark 20%); the changes are 46% off; 2 of 2 go the right way. This missed our marks. A remanent value counts only the part of a film that is polar and switches.", "The steepest slope of a uniform reversal's energy against its polarisation, on the route where it's least, against the coercive fields along c of (111) HfO2 films with Ce, Y or Zr: 7.7 times as large on 5 values (mark 50%). This missed our marks. Films switch by nuclei and moving walls.", "Barriers have no measured values. Other dopants weren't checked, nor the effects of vacancies or strain.", "VASP's r²SCAN+rVV10 differs by 4% on 22 barriers (of 74 meV per formula unit on average).", "In undoped crystals, on 24 barriers (of 106 meV per formula unit on average), the differences from the RPA are 5% for r²SCAN+rVV10, 7% for r²SCAN, 5% for PBEsol, 9% for LDA and 12% for HSE06.", "The free path is searched twice, the second time harder, and the lower sound one is kept. ", "Our DFT code warns that the Berry phases' mesh is coarse, but 2×2×4 k-points changed 15 polarisations by 0.3% at most.", "Another quasi-random arrangement of the dopants changed 48 uniform barriers by 11% on average, and 37 meV per formula unit at most."], "doubts": ["Some of these results are doubtful; see the notes after them."], "starting_state": {"r²SCAN+rVV10": {"a_b_c_A": [5.145, 4.939, 5.131], "volume_per_cation_site_A3": 32.6, "by_element": {"Hf": {"coordination": 6.8, "bond_A": 2.117, "bader_charge_e": 2.73}, "Zr": {"coordination": 6.8, "bond_A": 2.129, "bader_charge_e": 2.69}, "O": {"coordination": 3.4, "bond_A": 2.121, "bader_charge_e": -1.35}}, "mean_anion_shifts_from_fluorite_A": {"tetragonal_along_a": 0.342, "polar_along_c": 0.303, "antipolar_along_c": 0.301}, "mean_stress_in_the_plane_GPa": -10.3}, "gap_eV": {"r²SCAN+rVV10": 4.58, "HSE06": 5.72}}, "uniform_reversal": {"by the tetragonal structure": {"motion": "The threefold oxygens go back through their fluorite sites, and the same layers end polar.", "barrier_meV_per_formula_unit": {"r²SCAN+rVV10": 66.3, "r²SCAN": 65.6, "PBEsol": 61.2, "LDA": 57.0, "HSE06": 60.9}, "polarisation_uC_per_cm2": {"r²SCAN+rVV10": 60.5, "r²SCAN": 58.9, "PBEsol": 60.7, "LDA": 62.1}, "steepest_slope_as_a_field_there_and_back_MV_per_cm": {"r²SCAN+rVV10": [16.0, 16.0], "r²SCAN": [15.8, 15.7], "PBEsol": [14.9, 14.9], "LDA": [15.0, 15.0]}, "reversed_state's_energy_meV_per_formula_unit": {"r²SCAN+rVV10": -0.1, "r²SCAN": -0.1, "PBEsol": -0.1, "LDA": -0.1}, "r²SCAN+rVV10": {"tetragonal_minimum": "yes", "anions'_mean_travel_against_the_cations_A": 0.606, "effective_charge_of_an_anion_over_that_travel_e": -2.03, "images": {"charge_switched_uC_per_cm2": [0.0, 7.6, 15.2, 23.4, 33.0, 44.4, 60.4, 76.6, 88.1, 97.6, 105.8, 113.4, 121.0], "energy_meV_per_formula_unit": [0.0, 10.1, 33.4, 56.6, 66.3, 57.9, 47.5, 57.8, 66.2, 56.6, 33.6, 10.2, -0.1], "largest_force_left_eV_per_A": 0.03}}, "top": {"r²SCAN+rVV10": {"a_b_c_A": [5.145, 4.939, 5.135], "angles_deg": [89.9, 90.2, 90.0], "volume_per_cation_site_A3": 32.63, "by_element": {"Hf": {"coordination": 6.5, "bond_A": 2.112, "bader_charge_e": 2.73}, "Zr": {"coordination": 6.6, "bond_A": 2.127, "bader_charge_e": 2.69}, "O": {"coordination": 3.3, "bond_A": 2.119, "bader_charge_e": -1.36}}, "mean_anion_shifts_from_fluorite_A": {"tetragonal_along_a": 0.277, "polar_along_c": 0.127, "antipolar_along_c": 0.088}, "mean_stress_in_the_plane_GPa": -10.6}, "gap_eV": {"r²SCAN+rVV10": 4.85, "HSE06": 6.01}}}, "with the layers changing roles": {"motion": "The spacer layers turn polar as the polar ones turn into spacers. Halfway is the Pbcn structure, or the tetragonal one where the antipolar shift vanishes.", "barrier_meV_per_formula_unit": {"r²SCAN+rVV10": 66.2, "r²SCAN": 65.6, "PBEsol": 61.1, "LDA": 57.0, "HSE06": 60.8}, "polarisation_uC_per_cm2": {"r²SCAN+rVV10": 60.5, "r²SCAN": 58.9, "PBEsol": 60.7, "LDA": 62.1}, "steepest_slope_as_a_field_there_and_back_MV_per_cm": {"r²SCAN+rVV10": [16.1, 16.1], "r²SCAN": [15.8, 15.8], "PBEsol": [15.6, 15.5], "LDA": [15.0, 15.0]}, "reversed_state's_energy_meV_per_formula_unit": {"r²SCAN+rVV10": 0.0, "r²SCAN": 0.0, "PBEsol": 0.0, "LDA": 0.0}, "antipolar_shift_near_halfway_A": {"r²SCAN+rVV10": 0.0, "r²SCAN": 0.0, "PBEsol": 0.0, "LDA": 0.0}, "r²SCAN+rVV10": {"anions'_mean_travel_against_the_cations_A": 0.606, "effective_charge_of_an_anion_over_that_travel_e": -2.03, "images": {"charge_switched_uC_per_cm2": [0.0, 9.4, 19.5, 33.0, 41.3, 51.1, 61.0, 71.2, 80.2, 88.1, 101.7, 111.6, 121.0], "energy_meV_per_formula_unit": [0.0, 14.9, 46.8, 66.2, 61.3, 51.2, 47.6, 52.3, 61.6, 66.1, 46.1, 14.8, 0.0], "largest_force_left_eV_per_A": 0.04}}, "top": {"r²SCAN+rVV10": {"a_b_c_A": [5.145, 4.939, 5.135], "angles_deg": [89.9, 90.2, 90.0], "volume_per_cation_site_A3": 32.62, "by_element": {"Hf": {"coordination": 6.5, "bond_A": 2.112, "bader_charge_e": 2.73}, "Zr": {"coordination": 6.5, "bond_A": 2.127, "bader_charge_e": 2.69}, "O": {"coordination": 3.3, "bond_A": 2.119, "bader_charge_e": -1.36}}, "mean_anion_shifts_from_fluorite_A": {"tetragonal_along_a": 0.277, "polar_along_c": 0.127, "antipolar_along_c": 0.088}, "mean_stress_in_the_plane_GPa": -10.6}, "gap_eV": {"r²SCAN+rVV10": 4.85, "HSE06": 6.01}}}, "across the cation planes": {"motion": "The threefold oxygens go on through a plane of cations, by the Pbcm structure. That moves charge the opposite way to the other two routes.", "barrier_meV_per_formula_unit": {"r²SCAN+rVV10": 143.3, "r²SCAN": 152.4, "PBEsol": 148.5, "HSE06": 170.1}, "polarisation_uC_per_cm2": {"r²SCAN+rVV10": 65.6, "r²SCAN": 66.6, "PBEsol": 65.7, "LDA": 66.3}, "steepest_slope_as_a_field_there_and_back_MV_per_cm": {"r²SCAN+rVV10": [15.8, 15.8], "r²SCAN": [16.4, 16.4], "PBEsol": [16.5, 16.5]}, "reversed_state's_energy_meV_per_formula_unit": {"r²SCAN+rVV10": 0.0, "r²SCAN": 0.0, "PBEsol": -0.1, "LDA": -0.1}, "no_field": "In LDA the band takes another way, or is too irregular for one.", "r²SCAN+rVV10": {"anions'_mean_travel_against_the_cations_A": 0.677, "effective_charge_of_an_anion_over_that_travel_e": -1.97, "images": {"charge_switched_uC_per_cm2": [0.0, 8.7, 20.2, 34.3, 49.6, 65.6, 81.6, 96.9, 111.0, 122.5, 131.2], "energy_meV_per_formula_unit": [0.0, 10.6, 42.0, 87.3, 127.2, 143.2, 127.0, 86.9, 41.6, 10.4, 0.0], "largest_force_left_eV_per_A": 0.03}}, "top": {"r²SCAN+rVV10": {"a_b_c_A": [5.145, 4.939, 5.063], "volume_per_cation_site_A3": 32.17, "by_element": {"Hf": {"coordination": 5.9, "bond_A": 2.088, "bader_charge_e": 2.71}, "Zr": {"coordination": 6.0, "bond_A": 2.103, "bader_charge_e": 2.67}, "O": {"coordination": 3.0, "bond_A": 2.082, "bader_charge_e": -1.35}}, "mean_anion_shifts_from_fluorite_A": {"tetragonal_along_a": 0.371, "polar_along_c": 0.633, "antipolar_along_c": 0.633}, "mean_stress_in_the_plane_GPa": -8.8}, "gap_eV": {"r²SCAN+rVV10": 4.51, "HSE06": 5.59}}}}, "easiest_uniform_route": {"r²SCAN+rVV10": "with the layers changing roles or by the tetragonal structure (within 2 meV)", "r²SCAN": "by the tetragonal structure or with the layers changing roles (within 2 meV)", "PBEsol": "with the layers changing roles or by the tetragonal structure (within 2 meV)", "HSE06": "with the layers changing roles or by the tetragonal structure (within 2 meV)"}, "lowest_free_path_found": {"search": "PET-MAD relaxed 14 paths, towards 3 reversed states. The one that was kept, by its r²SCAN+rVV10 top, began as the route across the cation planes, taken by single rows of oxygen. It has 7 high summits in PET-MAD, of which r²SCAN+rVV10 refined 1.", "barrier_meV_per_formula_unit": {"r²SCAN+rVV10": 30.4, "r²SCAN": 30.1, "PBEsol": 28.1, "LDA": 31.6, "HSE06": 33.0}, "PET-MAD": {"deepest_well_on_the_way_under_both_polar_states_meV_per_formula_unit": 44}, "r²SCAN+rVV10": {"barrier_eV_per_cell": 0.97, "barrier_over_the_lowest_uniform_one": 0.46, "rows_of_oxygen_at_the_top": {"under a fifth of the way": 4, "on their way": 4, "over four fifths of the way": 0}}, "top": {"r²SCAN+rVV10": {"a_b_c_A": [5.145, 4.939, 5.152], "angles_deg": [92.3, 90.0, 90.0], "volume_per_cation_site_A3": 32.7, "by_element": {"Hf": {"coordination": 6.7, "bond_A": 2.113, "bader_charge_e": 2.72}, "Zr": {"coordination": 6.6, "bond_A": 2.125, "bader_charge_e": 2.68}, "O": {"coordination": 3.4, "bond_A": 2.115, "bader_charge_e": -1.35}}, "mean_anion_shifts_from_fluorite_A": {"tetragonal_along_a": 0.34, "polar_along_c": 0.427, "antipolar_along_c": 0.429}, "mean_stress_in_the_plane_GPa": -9.4}, "gap_eV": {"r²SCAN+rVV10": 4.6, "HSE06": 5.74}}}, "changes": {"from": "Hf0.5Zr0.5O2, as a (001) film at 0% biaxial strain", "the barrier to uniform reversal by the tetragonal structure, in meV per formula unit": {"r²SCAN+rVV10": 1.8, "r²SCAN": 2.5, "PBEsol": -0.6, "LDA": -3.5, "HSE06": -1.0, "methods_agree_on_the_sign": "no"}, "the barrier to uniform reversal with the layers changing roles, in meV per formula unit": {"r²SCAN+rVV10": 1.8, "r²SCAN": 2.5, "PBEsol": -0.6, "LDA": -3.5, "HSE06": -1.0, "methods_agree_on_the_sign": "no"}, "the barrier to uniform reversal across the cation planes, in meV per formula unit": {"r²SCAN+rVV10": -7.2, "r²SCAN": -12.1, "PBEsol": -6.1, "HSE06": -13.7, "methods_agree_on_the_sign": "yes among these, but there is no value in LDA"}, "the barrier on the lowest free path found, in meV per formula unit": {"r²SCAN+rVV10": -5.1, "r²SCAN": -6.2, "PBEsol": -4.3, "LDA": -3.1, "HSE06": -5.9, "methods_agree_on_the_sign": "yes"}, "the polarisation that reverses by the tetragonal structure, in μC/cm²": {"r²SCAN+rVV10": 6.7, "r²SCAN": 6.9, "PBEsol": 6.2, "LDA": 5.5, "methods_agree_on_the_sign": "yes"}, "the polarisation that reverses across the cation planes, in μC/cm²": {"r²SCAN+rVV10": -1.7, "r²SCAN": -1.9, "PBEsol": -1.2, "LDA": -0.5, "methods_agree_on_the_sign": "yes"}}, "r²SCAN+rVV10_structure_at_the_top_with_the_layers_changing_roles": {"cell_A": [[10.291, 0.0, 0.0], [0.0, 9.878, 0.0], [-0.038, 0.017, 10.27]], "fractional_positions": {"Hf": "0.0067 0.0032 0.0114; 0.0073 0.0044 0.5106; 0.9922 0.2460 0.7598; 0.0080 0.5058 0.5108; 0.9927 0.7470 0.2610; 0.2574 0.2466 0.5109; 0.2581 0.7464 0.5111; 0.4935 0.2478 0.2614; 0.4919 0.2483 0.7616; 0.5071 0.5036 0.0111; 0.5073 0.5048 0.5107; 0.4935 0.7463 0.2604; 0.7419 0.0041 0.7606; 0.7576 0.2455 0.0101; 0.7561 0.2464 0.5107; 0.7571 0.7467 0.0105", "Zr": "0.9932 0.2477 0.2626; 0.0047 0.5015 0.0118; 0.9934 0.7479 0.7622; 0.2447 0.0016 0.2626; 0.2430 0.0037 0.7617; 0.2552 0.2473 0.0124; 0.2448 0.5021 0.2628; 0.2431 0.5027 0.7622; 0.2547 0.7466 0.0126; 0.5069 0.0041 0.0116; 0.5060 0.0041 0.5112; 0.4934 0.7479 0.7627; 0.7444 0.0025 0.2618; 0.7437 0.5031 0.2617; 0.7433 0.5014 0.7618; 0.7569 0.7473 0.5122", "O": "0.1444 0.1311 0.1398; 0.1067 0.1350 0.3911; 0.1436 0.1366 0.6397; 0.1039 0.1335 0.8896; 0.0925 0.3857 0.1564; 0.1582 0.3893 0.4094; 0.0863 0.3908 0.6588; 0.1579 0.3876 0.9071; 0.1438 0.6324 0.1414; 0.1069 0.6362 0.3901; 0.1451 0.6352 0.6387; 0.1050 0.6326 0.8905; 0.0911 0.8860 0.1559; 0.1598 0.8899 0.4099; 0.0887 0.8905 0.6572; 0.1572 0.8879 0.9064; 0.3955 0.1154 0.1416; 0.3563 0.1178 0.3902; 0.3940 0.1174 0.6401; 0.3556 0.1185 0.8900; 0.3414 0.3602 0.1582; 0.4086 0.3629 0.4069; 0.3379 0.3605 0.6573; 0.4085 0.3643 0.9058; 0.3953 0.6145 0.1403; 0.3572 0.6171 0.3903; 0.3948 0.6163 0.6390; 0.3558 0.6174 0.8908; 0.3413 0.8595 0.1588; 0.4094 0.8616 0.4062; 0.3399 0.8623 0.6562; 0.4072 0.8639 0.9070; 0.6452 0.1363 0.1402; 0.6062 0.1358 0.3903; 0.6440 0.1358 0.6403; 0.6061 0.1346 0.8889; 0.5895 0.3899 0.1578; 0.6585 0.3892 0.4082; 0.5872 0.3893 0.6570; 0.6581 0.3876 0.9084; 0.6444 0.6359 0.1404; 0.6059 0.6349 0.3898; 0.6442 0.6338 0.6401; 0.6057 0.6340 0.8917; 0.5903 0.8893 0.1583; 0.6595 0.8896 0.4083; 0.5905 0.8897 0.6579; 0.6591 0.8878 0.9062; 0.8951 0.1163 0.1394; 0.8565 0.1176 0.3910; 0.8938 0.1137 0.6400; 0.8552 0.1138 0.8902; 0.8410 0.3629 0.1543; 0.9079 0.3638 0.4078; 0.8372 0.3573 0.6589; 0.9082 0.3597 0.9058; 0.8944 0.6170 0.1405; 0.8576 0.6177 0.3902; 0.8949 0.6141 0.6403; 0.8547 0.6153 0.8911; 0.8404 0.8612 0.1565; 0.9099 0.8643 0.4049; 0.8393 0.8609 0.6590; 0.9092 0.8600 0.9098"}}, "notes_on_the_results": {"doubts": ["In LDA the band across the cation planes settled on another way than in r²SCAN+rVV10, so its top (129.6 meV per formula unit) isn't counted as this route's barrier.", "In PET-MAD the free path passes through a structure 44 meV per formula unit below both polar states. The barrier that is given counts from the start, and the climb out of that structure is larger."]}, "run_times": ["tighter r²SCAN+rVV10 relaxations of the phases in our DFT code, 7 runs (96 atoms): 97 to 159 s each on 8 vCPUs (AMD EPYC, Intel Xeon).", "one route's r²SCAN+rVV10 relaxations and elastic bands in our DFT code, with starts and steps from PET-MAD, 3 runs (96 atoms): 780 to 991 s each on 4 vCPUs (AMD EPYC).", "a search for paths with PET-MAD, and its r²SCAN+rVV10 saddles in our DFT code (96 atoms): 911 s on 8 vCPUs (AMD EPYC).", "a search for paths with PET-MAD, and its r²SCAN+rVV10 saddles in our DFT code (96 atoms): 863 s on 16 vCPUs (AMD EPYC).", "r²SCAN+rVV10 single points in our DFT code, with a search for lower electronic states and Bader charges (96 atoms): 719 s on 16 vCPUs (AMD EPYC).", "the phases, bands and saddle relaxed again in r²SCAN, in our DFT code, with steps from PET-MAD (96 atoms): 1,535 s on 8 vCPUs (AMD EPYC).", "tighter r²SCAN relaxations of the phases in our DFT code (96 atoms): 474 s on 8 vCPUs (AMD EPYC).", "r²SCAN single points in our DFT code, with a search for lower electronic states (96 atoms): 357 s on 16 vCPUs (AMD EPYC).", "the phases, bands and saddle relaxed again in PBEsol, in our DFT code, with steps from PET-MAD (96 atoms): 1,190 s on 4 vCPUs (AMD EPYC).", "tighter PBEsol relaxations of the phases in our DFT code (96 atoms): 232 s on 8 vCPUs (AMD EPYC).", "PBEsol single points in our DFT code, with a search for lower electronic states (96 atoms): 149 s on 16 vCPUs (Intel Xeon).", "the phases, bands and saddle relaxed again in LDA, in our DFT code, with steps from PET-MAD (96 atoms): 1,311 s on 8 vCPUs (AMD EPYC).", "tighter LDA relaxations of the phases in our DFT code (96 atoms): 257 s on 8 vCPUs (AMD EPYC).", "LDA single points in our DFT code, with a search for lower electronic states (96 atoms): 76 s on 16 vCPUs (AMD EPYC).", "HSE06 single points in our DFT code, with a search for lower electronic states (96 atoms): 78 s on one H200.", "r²SCAN+rVV10 single points in our DFT code, with a search for lower electronic states and Berry phases (96 atoms): 850 s on 16 vCPUs (AMD EPYC).", "r²SCAN single points in our DFT code, with a search for lower electronic states and Berry phases (96 atoms): 757 s on 16 vCPUs (AMD EPYC).", "PBEsol single points in our DFT code, with a search for lower electronic states and Berry phases (96 atoms): 251 s on 16 vCPUs (AMD EPYC).", "LDA single points in our DFT code, with a search for lower electronic states and Berry phases (96 atoms): 178 s on 16 vCPUs (AMD EPYC)."]}